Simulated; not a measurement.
{"formula": "CsCdIBr2", "space_group": "P2_1/m", "property": "refractive index and optical absorption", "method": {"name": "r²SCAN+rVV10 by independent particles, moved to HSE06's gap, without excitons, local fields, phonons or spin–orbit coupling", "program": "dft", "known_error": "In our tests on 54 crystals with direct gaps over 1.2 eV, it missed the refractive index measured below the gap by 3% on average, while Abbe numbers were about a quarter too high, and absorption near the edge was often only half the measured."}, "notes": ["If p, d or f levels of I form a band edge, spin–orbit coupling mixes them, which can shrink the spread between polarisations.", "The onsets share the error of HSE06's gap. In our tests on 31 oxides and halides of Zn, Cd, Ga, In, Ge, Sn or Sb, HSE06's gap was nearly always narrower than the measured one, by 0.55 eV on average.", "The remaining notes are on the crystal's structure and ground state.", "The gap of a halide in r²SCAN+rVV10 is typically 25 to 35% too narrow, by our tests.", "With spin–orbit coupling a gap in r²SCAN+rVV10 is usually too narrow, so it needn't be nearer the real one than the gap without."], "caution": "Some of these results are doubtful; see the notes after them.", "values": {"refractive_index_at_long_wavelengths": 1.86, "electronic_permittivity": 3.47, "refractive_index_at_589_nm": 1.91, "refractive_index_at_589_nm_by_polarisation": {"along b": 1.87, "nearly perpendicular to the ab plane": 1.9, "at 4° from a": 1.96}, "birefringence_at_long_wavelengths": 0.076, "birefringence_at_589_nm": 0.09, "abbe_number": 23, "onset_of_direct_absorption_at_1_per_μm_eV": 4.03, "onset_above_band_gap_eV": 0.03, "onset_of_direct_absorption_at_10_per_μm_eV": 4.67, "direct_absorption_at_589_nm_per_μm": 0, "efficiency_of_an_ideal_solar_cell_0.5_μm_thick_by_direct_absorption_percent": 0.0}, "structure": {"cell": {"a": 8.057, "b": 6.109, "c": 7.911, "beta": 82.5}, "sites": [["Cs", "2e", 0.1221, 0.25, 0.3078], ["Cd", "2e", 0.4536, 0.25, 0.8201], ["I", "2e", 0.1155, 0.25, 0.8112], ["Br", "2e", 0.5566, 0.25, 0.1227], ["Br", "2e", 0.6844, 0.25, 0.5652]], "relaxed_in": "r²SCAN+rVV10", "starting_structure": "a calculated one from the Alexandria database"}, "ground_state": {"method": "r²SCAN+rVV10", "program": "dft", "energy_above_hull_meV_per_atom": 53, "magnetic_order": "none"}, "notes_on_the_results": {"notes": ["Every transition is moved up by 0.62 eV, which makes the least direct gap 4.00 eV, as in HSE06. That is also its band gap.", "The transition across r²SCAN+rVV10's least direct gap, at Γ, is allowed: its Kane energy 2|p|²/m is 3.55 eV, as a mean over polarisations. That is summed over the 2 transitions within about 0.03 eV of the lowest.", "Some polarisation reaches 1 per μm at 4.01 eV, and at 4.24 eV all of them do, a spread of 0.23 eV. The first polarisation lies at 21° from c and the last at 31° from a, 87° apart.", "Up to 11 eV, the mean ε₂, smoothed by 0.1 eV, has peaks of 2.7 at 5.4 eV, 4.5 at 6.9 eV and 4.5 at 8.0 eV.", "Spin–orbit coupling, which is left out, narrows the least direct gap by 0.29 eV, and may move the onsets by as much.", "The remaining notes are on the crystal's structure and ground state.", "The crystal's relaxation moved far from the starting structure."]}, "run_times": {"this_property": ["HSE06 single point with band energies (10 atoms, 18 k-points, bands at 7 k-points): 30 s on 16 vCPUs (Intel Xeon).", "r²SCAN+rVV10 single point with independent-particle optics (10 atoms, 48 k-points, 24-point k-mesh for the optics, 125 bands, k·p interpolation between the k-points): 60 s on 4 vCPUs (Intel Xeon).", "r²SCAN+rVV10 single point with independent-particle optics (10 atoms, 48 k-points, 1 k-point for the optics, 26 empty bands): 2.4 min on 4 vCPUs (Intel Xeon).", "Together these used 21 vCPU-minutes."]}}